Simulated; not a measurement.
{"material": "Mo₃Ge on c-BN(001)", "family": "contacts to nitride semiconductors", "design": {"semiconductor": "c-BN", "face": "(001)", "contact": "Mo3Ge"}, "name": "Mo₃Ge on c-BN(001)", "semiconductor": "c-BN", "semiconductor_face": "(001)", "contact": "Mo3Ge", "contact_structure": "A15", "contact_space_group": "Pm-3n", "spin": "none, so any magnetic order is left out", "terminating_element": null, "segregated_element": null, "method": "Periodic cells of alternating semiconductor and contact, each with two interfaces and its own orientation of the contact, which takes the strain. The learned potential PET-MAD chose each cell's endings and arrangement. Our DFT code then relaxed all but the semiconductor's middle in r²SCAN (PAW, 480 eV). A barrier joins r²SCAN's Fermi level to the bulk's HSE06 band edges through the electrostatic potential in that middle, with spin–orbit coupling in the valence edge. It and the interface energy are means of the cell's two interfaces. The interface energy is against the bulk semiconductor and the strained contact, whose strain energy is the learned potential's, at the chemical potentials given, which are in the middle of any range that is left free, and against the pure element for any added atoms. That with no reservoir has each cell at the potentials that favour it least, of those that the two crystals allow. A relaxation has settled once its forces are under 0.12 eV/Å and the next step promises under 0.03 eV, or once they are under 0.35 eV/Å and two steps have gained under 0.03 eV.", "check_against_measurements": {"summary": "This method failed its comparison with measurements on such contacts. Against published electron barriers of 13 contacts on GaN and AlN, it was 1.16 eV off (root mean square), though studies of n-type and p-type layers differ by more than that among themselves. Within one study, the difference between two contacts was 1.00 eV off, which is worse than the 0.42 eV of predicting none. AlGaN₂, BN, most compounds and interface energies are unchecked. That comparison came before the search was made to favour stoichiometric faces, and a rerun of most of its cases was still worse than predicting none. The calculated gaps of GaN and AlN are 3.15 and 5.61 eV, against a measured 3.43 (Liu et al., MRS Proceedings) and 6.02 (Physical Review B 82, 075208, 2010). So these values are this method's, and aren't known to be a real contact's.", "properties": {}}, "notes": ["with one cell, the barrier is that of the arrangement found, and another search could give a different one", "every interface is clean and at 0 K; the search lets the outer 3 to 4 Å of each crystal mix, which for a reactive metal can take up most or all of the contact, as that may be only 11 Å thick", "the search is short and can miss the lowest arrangement, and the barriers have no image lowering or band bending", "the k-mesh is shifted to leave out the zone's centre, so states at a band's very edge aren't sampled; a negative barrier means that the Fermi level lies in the band, and its size is rough", "VASP supplied the band edges' small steps from the k-mesh to the true extrema, and the spin–orbit shift", "in choosing the cells, any more or less N than a stoichiometric face has was priced at whichever end of the semiconductor's range of chemical potentials favours it least"], "electron_barrier_eV": 3.52, "hole_barrier_eV": 2.26, "hse06_band_gap_eV": 5.78, "interface_energy_J_per_m2": 4.24, "interface_energy_with_no_reservoir_J_per_m2": 4.4, "values_are": "means over the cells", "cells_without_a_result": 0, "barrier_standard_error_eV": 0.3, "barrier_standard_error_is": "from the difference between a cell's two interfaces", "chemical_potentials_against_the_elements_eV": {"B": -1.32, "N": -1.32, "Mo": -0.11, "Ge": -0.32}, "cells": [{"contact_face": "(100)", "contact_strains_percent": [3.6, 3.6], "area_angstrom2": 26.1, "formula": "B38Ge8Mo19N38", "electron_barrier_eV": 3.52, "hole_barrier_eV": 2.26, "interface_energy_J_per_m2": 4.24, "rough_electron_barriers_at_the_semiconductors_upper_and_lower_faces_from_the_field_in_its_middle_eV": [3.22, 3.82], "k_mesh": [6, 6, 1], "largest_force_eV_per_angstrom": 0.246, "relaxation_settled": true, "thickest_mixed_layer_angstrom": 0.0, "contact_atoms": 27, "contact_atoms_over_3.6_angstrom_from_the_semiconductors": 19, "structure_from_the_learned_potential": {"lattice_angstrom": [[5.11, 0.0, 0.0], [0.0, 5.11, 0.0], [1.788, -0.011, 33.719]], "species": ["Mo", "Mo", "Ge", "Mo", "Ge", "Mo", "Mo", "B", "B", "N", "N", "N", "N", "B", "B", "B", "B", "N", "N", "N", "N", "B", "B", "B", "B", "N", "N", "N", "N", "B", "B", "B", "B", "N", "N", "N", "N", "B", "B", "B", "B", "N", "N", "N", "N", "B", "B", "B", "B", "N", "N", "N", "N", "B", "B", "B", "B", "N", "N", "N", "N", "B", "B", "B", "B", "N", "N", "N", "N", "B", "B", "B", "B", "N", "N", "N", "N", "B", "B", "B", "B", "N", "N", "Ge", "Mo", "Ge", "Mo", "Mo", "Mo", "Ge", "Mo", "Mo", "Mo", "Ge", "Mo", "Mo", "Mo", "Ge", "Mo", "Mo", "Mo", "Ge", "Mo"], "cartesian_positions_angstrom": [[3.836, 3.798, -10.841], [3.832, 1.319, -10.838], [1.28, 2.558, -10.493], [1.281, 5.11, -9.15], [3.835, 5.111, -8.666], [5.035, 2.554, -8.066], [2.634, 2.552, -8.068], [2.327, -0.002, -7.096], [0.223, -0.002, -7.097], [0.012, 3.852, -6.307], [2.542, 3.853, -6.308], [0.013, 1.255, -6.308], [2.542, 1.255, -6.308], [3.833, 3.83, -5.434], [3.833, 1.278, -5.435], [1.278, 3.801, -5.412], [1.278, 1.306, -5.412], [3.832, 2.554, -4.519], [3.832, 5.11, -4.508], [1.277, -0.002, -4.505], [1.277, 2.553, -4.496], [2.56, 2.555, -3.609], [2.556, 0.0, -3.612], [5.106, 2.555, -3.609], [5.11, 0.0, -3.612], [2.555, 3.832, -2.71], [2.555, 1.278, -2.71], [5.11, 3.832, -2.71], [5.11, 1.278, -2.71], [3.832, 1.278, -1.807], [3.832, 3.832, -1.807], [1.278, 1.278, -1.807], [1.278, 3.832, -1.807], [3.832, 2.555, -0.903], [3.832, 5.11, -0.903], [1.278, 2.555, -0.903], [1.278, 5.11, -0.903], [0.0, 0.0, 0.0], [0.0, 2.555, 0.0], [2.555, 0.0, 0.0], [2.555, 2.555, 0.0], [0.0, 1.278, 0.903], [0.0, 3.832, 0.903], [2.555, 1.278, 0.903], [2.555, 3.832, 0.903], [1.278, 3.832, 1.807], [1.278, 1.278, 1.807], [3.832, 3.832, 1.807], [3.832, 1.278, 1.807], [1.278, 5.11, 2.71], [1.278, 2.555, 2.71], [3.832, 5.11, 2.71], [3.832, 2.555, 2.71], [2.558, 2.555, 3.609], [2.556, -0.0, 3.607], [-0.001, 2.556, 3.607], [0.0, 0.001, 3.607], [-0.0, 1.278, 4.51], [0.001, 3.833, 4.509], [2.558, 3.834, 4.512], [2.557, 1.275, 4.511], [1.279, 1.276, 5.403], [3.835, 1.273, 5.41], [3.836, 3.839, 5.41], [1.279, 3.834, 5.404], [1.281, 2.555, 6.308], [3.834, 2.555, 6.308], [1.273, -0.0, 6.307], [3.836, 5.11, 6.327], [-0.006, 2.555, 7.189], [2.568, 2.556, 7.197], [2.536, 0.001, 7.206], [0.018, 0.002, 7.223], [2.547, 3.855, 8.114], [2.547, 1.256, 8.112], [0.011, 3.816, 8.123], [0.012, 1.296, 8.124], [1.289, 1.557, 8.945], [1.288, 3.553, 8.944], [3.83, 1.258, 9.057], [3.83, 3.852, 9.058], [3.642, 2.555, 9.822], [3.97, -0.0, 9.956], [0.767, 0.0, 10.761], [1.769, 2.555, 10.973], [4.403, 2.552, 11.501], [3.095, 0.002, 12.045], [0.57, 3.874, 13.326], [0.569, 1.237, 13.33], [2.942, 2.554, 13.472], [3.099, -0.004, 14.514], [1.764, 2.549, 15.803], [4.332, 2.55, 15.758], [0.526, -0.005, 15.77], [3.076, -0.006, 16.982], [0.514, 3.827, 18.194], [0.513, 1.273, 18.193], [3.078, 2.551, 18.184], [3.066, -0.006, 19.444], [1.813, 2.547, 20.609], [4.314, 2.548, 20.61], [0.511, -0.006, 20.567], [3.068, -0.008, 21.889]]}, "structure_relaxed_in_r2scan": {"lattice_angstrom": [[5.11, 0.0, 0.0], [0.0, 5.11, 0.0], [1.836, 0.001, 33.689]], "species": ["Mo", "Mo", "Ge", "Mo", "Ge", "Mo", "Mo", "B", "B", "N", "N", "N", "N", "B", "B", "B", "B", "N", "N", "N", "N", "B", "B", "B", "B", "N", "N", "N", "N", "B", "B", "B", "B", "N", "N", "N", "N", "B", "B", "B", "B", "N", "N", "N", "N", "B", "B", "B", "B", "N", "N", "N", "N", "B", "B", "B", "B", "N", "N", "N", "N", "B", "B", "B", "B", "N", "N", "N", "N", "B", "B", "B", "B", "N", "N", "N", "N", "B", "B", "B", "B", "N", "N", "Ge", "Mo", "Ge", "Mo", "Mo", "Mo", "Ge", "Mo", "Mo", "Mo", "Ge", "Mo", "Mo", "Mo", "Ge", "Mo", "Mo", "Mo", "Ge", "Mo"], "cartesian_positions_angstrom": [[3.831, 3.772, -10.836], [3.832, 1.337, -10.836], [1.276, 2.554, -10.548], [1.277, 5.109, -9.207], [3.832, 5.109, -8.691], [4.96, 2.555, -8.043], [2.702, 2.555, -8.043], [2.281, -0.001, -7.068], [0.273, -0.0, -7.068], [0.01, 3.856, -6.316], [2.542, 3.854, -6.316], [0.01, 1.253, -6.316], [2.542, 1.254, -6.317], [3.831, 3.834, -5.435], [3.831, 1.274, -5.435], [1.276, 3.798, -5.409], [1.276, 1.316, -5.41], [3.832, 2.554, -4.528], [3.831, 5.109, -4.512], [1.276, 0.002, -4.508], [1.278, 2.557, -4.501], [2.559, 2.555, -3.61], [2.554, 0.0, -3.613], [5.106, 2.555, -3.611], [5.109, -0.0, -3.613], [2.555, 3.832, -2.71], [2.555, 1.278, -2.71], [5.11, 3.832, -2.71], [5.11, 1.278, -2.71], [3.832, 1.278, -1.807], [3.832, 3.832, -1.807], [1.278, 1.278, -1.807], [1.278, 3.832, -1.807], [3.832, 2.555, -0.903], [3.832, 5.11, -0.903], [1.278, 2.555, -0.903], [1.278, 5.11, -0.903], [0.0, 0.0, 0.0], [0.0, 2.555, 0.0], [2.555, 0.0, 0.0], [2.555, 2.555, 0.0], [0.0, 1.278, 0.903], [0.0, 3.832, 0.903], [2.555, 1.278, 0.903], [2.555, 3.832, 0.903], [1.278, 3.832, 1.807], [1.278, 1.278, 1.807], [3.832, 3.832, 1.807], [3.832, 1.278, 1.807], [1.278, 5.11, 2.71], [1.278, 2.555, 2.71], [3.832, 5.11, 2.71], [3.832, 2.555, 2.71], [2.556, 2.553, 3.613], [2.555, 0.004, 3.608], [-0.002, 2.555, 3.61], [-0.0, 0.0, 3.609], [0.001, 1.277, 4.512], [0.002, 3.833, 4.512], [2.55, 3.838, 4.51], [2.553, 1.274, 4.518], [1.275, 1.28, 5.414], [3.834, 1.275, 5.413], [3.83, 3.838, 5.408], [1.277, 3.834, 5.414], [1.282, 2.557, 6.318], [3.83, 2.558, 6.313], [1.272, 0.002, 6.313], [3.827, 5.11, 6.327], [-0.011, 2.556, 7.205], [2.57, 2.558, 7.213], [2.532, -0.0, 7.221], [0.009, 0.003, 7.23], [2.544, 3.856, 8.125], [2.542, 1.257, 8.121], [0.009, 3.818, 8.129], [0.007, 1.296, 8.132], [1.28, 1.499, 8.963], [1.28, 3.616, 8.963], [3.82, 1.264, 9.066], [3.824, 3.853, 9.065], [3.643, 2.559, 9.827], [3.986, 0.003, 9.969], [0.805, 0.003, 10.679], [1.769, 2.557, 10.984], [4.455, 2.558, 11.459], [3.076, 0.002, 12.06], [0.595, 3.853, 13.334], [0.595, 1.26, 13.334], [3.004, 2.557, 13.479], [3.15, 0.002, 14.497], [1.803, 2.556, 15.804], [4.417, 2.556, 15.776], [0.568, 0.001, 15.751], [3.103, 0.001, 16.977], [0.559, 3.832, 18.181], [0.559, 1.279, 18.182], [3.119, 2.556, 18.162], [3.113, 0.001, 19.42], [1.866, 2.556, 20.571], [4.372, 2.555, 20.568], [0.561, 0.0, 20.556], [3.118, 0.0, 21.889]]}}], "notes_on_the_results": {"notes": ["the search could add or remove atoms at the chemical potentials given, as if from a reservoir, and the interface energy includes what that gained; had the two crystals been their only source, with pure elements left over, the same cells would give 4.40 J/m², or less if those elements reacted in turn"]}, "run_times": ["structure search with the learned potential PET-MAD (103 atoms): 649 s on 16 vCPUs (AMD EPYC).", "r²SCAN relaxation in our DFT code (103 atoms): 226 s on 16 vCPUs (AMD EPYC).", "r²SCAN single point in our DFT code (103 atoms): 365 s on 16 vCPUs (Intel Xeon)."]}